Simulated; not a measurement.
{"formula": "CeEuCoH6", "space_group": "F-43m", "property": "band gap", "method": {"name": "HSE06, without phonons or spin–orbit coupling", "program": "our DFT code", "known_error": "In our tests on three rock-salt chalcogenides of divalent europium, HSE06's gap was 1 to 1.5 eV narrower than the measured one, and we have no test on its other compounds."}, "notes": ["Whether the gap is direct is judged in the zone of the magnetic cell, which is twice as large as the crystal's primitive cell and folds its bands.", "With divalent europium this gap depends on the code: VASP's is usually about 0.3 eV narrower than our DFT code's.", "HSE06 can open a false gap in a magnetic chalcogenide, pnictide or intermetallic compound of V, Cr, Fe, Co or Ni that is really a metal, or make a real gap far too wide: in one of our tests three times the measured one.", "HSE06 with spin–orbit coupling isn't set up here for magnets.", "Spin–orbit coupling, which is left out, splits a partly filled f shell, and may change this gap markedly.", "The remaining notes are on the crystal's structure and ground state.", "r²SCAN leaves the 4f electron of trivalent Ce at the Fermi level, which can make an insulator a metal. A partly filled 4f shell has several states in r²SCAN, and a calculation can end in one that is up to 0.1 eV per atom above the lowest. r²SCAN can make the volume of a compound of divalent Eu 5% too small.", "r²SCAN puts europium's filled 4f states too high, so the real gap may be much wider than r²SCAN's.", "r²SCAN can choose the wrong magnetic order, or give one to a crystal that really has none.", "r²SCAN puts the magnetic metals Cr, Fe and Co too low in energy beside many of their compounds, so this crystal's energy above the hull may be too high."], "caution": "Some of these results are doubtful; see the notes after them.", "values": {"band_gap_eV": 0.77, "gap_type": "direct", "least_direct_gap_eV": 0.77, "band_gap_with_spin_orbit_eV": null}, "structure": {"cell": {"a": 7.24}, "sites": [["Ce", "4a", 0, 0, 0], ["Eu", "4b", 0.5, 0.5, 0.5], ["Co", "4c", 0.25, 0.25, 0.25], ["H", "24g", 0.017, 0.25, 0.25]], "relaxed_in": "r²SCAN", "starting_structure": "a calculated one, made by putting other elements into a structure from the Materials Project or the Crystallography Open Database and relaxing it with the learned potential PET-OMat"}, "ground_state": {"method": "r²SCAN", "program": "our DFT code", "energy_above_hull_meV_per_atom": 17, "band_gap_eV": 0.08, "magnetic_order": "antiferromagnetic", "kind_of_order_is_decided_in_this_method": false}, "notes_on_the_results": {"notes": ["HSE06's state is the lower of two that were found with the d or f orbitals filled differently, by 65 meV per atom.", "The remaining notes are on the crystal's structure and ground state.", "The magnetic order is undecided, since the lowest states are too close to rank with confidence.", "In its magnetic order, a distortion strains the crystal by up to 0.5% and shifts atoms by up to 0.03 Å, which is averaged out in the structure that is given."]}, "run_times": {"this_property": ["Our DFT code, HSE06 single point with band energies, 3 runs (18 atoms, 32 k-points, spin-polarised): from 1.7 min to 4.5 min (both of those: bands at 2 k-points) on 16 vCPUs (Intel Xeon), summing to 9.7 min.", "Our DFT code, PBEsol+U single point, 2 runs (18 atoms, 16 k-points, spin-polarised): 13 to 19 s each on 4 vCPUs (Intel Xeon).", "Our DFT code, PBEsol+U search for the lowest filling of the orbitals (18 atoms, 16 k-points, spin-polarised, light settings): 47 s on 4 vCPUs (Intel Xeon).", "Together these used 2.7 vCPU-hours."]}}